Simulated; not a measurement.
{"formula": "Ca2MnGa3", "space_group": "P6_3/mmc", "property": "electric field gradients and quadrupole couplings", "method": {"name": "r²SCAN", "program": "dft", "known_error": "In our tests on 74 crystals, none a known magnet or with a U, 83 quadrupole couplings lay typically 10% from the measured ones, but small ones can be far off, and in four salts with nearly degenerate d orbitals Fe's Mössbauer splittings were mostly 1.6 to 3 times too large."}, "notes": ["The gradients are for atoms at rest. Vzz is the tensor's principal value of largest size. A coupling is the size of eQVzz/h, for the isotope's tabulated quadrupole moment Q (Stone, IAEA, INDC(NDS)-0833, 2021).", "The remaining notes are on the crystal's structure and ground state.", "r²SCAN can give a metal moments that are too large, or that the real one lacks, and can choose the wrong order."], "caution": "Some of these results are doubtful; see the notes after them.", "values": {"sites": {"Ca": {"Vzz_1e21_V_per_m2": 1.54, "asymmetry": 0.11, "isotope": "43Ca", "quadrupole_coupling_size_MHz": 1.52, "highest_NQR_line_MHz": 0.326}, "Mn": {"Vzz_1e21_V_per_m2": -1.72, "asymmetry": 0.03, "isotope": "55Mn", "quadrupole_coupling_size_MHz": 13.7, "highest_NQR_line_MHz": 4.11}, "Ga": {"Vzz_1e21_V_per_m2": -8.67, "asymmetry": 0.2, "Vzz_axis": "along c", "isotope": "69Ga", "quadrupole_coupling_size_MHz": 35.8, "highest_NQR_line_MHz": 18.0}}}, "structure": {"cell": {"a": 5.681, "c": 8.645}, "sites": [["Ca", "4f", "1/3", "2/3", 0.0584], ["Mn", "2a", 0, 0, 0], ["Ga", "6h", 0.8349, 0.6698, 0.25]], "relaxed_in": "r²SCAN", "starting_structure": "a calculated one from the Alexandria database"}, "ground_state": {"method": "r²SCAN", "program": "dft", "energy_above_hull_meV_per_atom": 18, "magnetic_order": "antiferromagnetic"}, "notes_on_the_results": {"notes": ["By Löwdin's projections, Ga's p orbital along the axis of Vzz holds 1.04 electrons, and the two across it 0.74 each on average. These counts move charge from anions to cations, so they compare only between sites with like neighbours, and to about 0.03 electron. In our tests such counts followed large changes of a gradient, but not always those of about 10%.", "At Ca and Mn, a coarser mesh of k-points may change the gradient by up to a quarter, or by 0.04 × 10²¹ V/m² where it is small.", "The gradients are those of the magnetic state, whose order, uneven filling of the orbitals or slight distortion can give a site a gradient or an asymmetry that the structure's symmetry forbids. Where it makes a site's atoms differ, the largest is given. Vzz runs from −8.67 to −8.41 at Ga. An NQR line leaves out the hyperfine field of that order, which would split it.", "The remaining notes are on the crystal's structure and ground state.", "A non-collinear magnetic order, of which none was calculated, is likely to be lower.", "In its magnetic order, a distortion strains the crystal by up to 0.3% and shifts atoms by up to 0.03 Å, which is averaged out in the structure that is given."]}, "run_times": {"this_property": ["r²SCAN single point with electric field gradients, 2 runs (24 atoms, spin-polarised): 51 s (200 k-points) and 1.9 min (400 k-points) on 16 vCPUs (AMD EPYC).", "r²SCAN single point (24 atoms, 200 k-points, spin-polarised): 66 s on 16 vCPUs (AMD EPYC).", "Together these used 62 vCPU-minutes."]}}